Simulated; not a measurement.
{"formula": "Y6PtS5", "space_group": "C2/m", "property": "surface energy and work function", "of": {"face": "(1 3 1)", "termination": "Y6PtS5, with Y6PtS5 at 2.79 Å beneath it as cut"}, "method": {"name": "r²SCAN on a slab", "program": "dft", "known_error": "In our r²SCAN tests, work functions were 0.2 eV too low on average and up to 0.7 (37 faces of 16 crystals), and five elements' mean surface energies within 21% of measurement; compounds' are untested."}, "notes": ["The surface stress is rough: in our test on one face of a metal, it went from 0.8 to 1.9 N/m with the mesh and the thickness.", "The cut breaks 10.6 Y–S (2.78 to 2.83 Å) and 2.1 Y–Pt (2.77 Å) bonds per nm², for the two new faces together.", "The slab is bare and stoichiometric. A learned potential (PET-OMat) chose its cut and starting positions, from which r²SCAN relaxed it. A reconstruction may have been missed, and no other thickness was tried.", "The values leave out spin–orbit coupling."], "structure": {"cell": {"a": 6.864, "b": 11.88, "c": 6.836, "beta": 109.67}, "sites": [["Y", "4i", 0.2482, 0, 0.7504], ["Y", "8j", 0.2469, 0.1659, 0.2463], ["Pt", "2a", 0, 0, 0], ["S", "2d", 0, 0.5, 0.5], ["S", "4g", 0, 0.3342, 0], ["S", "4h", 0, 0.1712, 0.5]], "relaxed_in": "r²SCAN", "starting_structure": "a calculated one from the Alexandria database", "slab": {"atoms": 48, "thickness_A": 11.2, "surface_cell": {"a": 8.83, "b": 11.2, "gamma": 71.7}}}, "values": {"surface_energy_J_per_m2": 0.81, "work_function_eV": 2.73, "tensile_surface_stress_averaged_over_directions_N_per_m": 1.7, "outer_atoms_move_out_from_slab_middle_A": {"S": {"least": 0.04, "greatest": 0.15}, "Y": {"least": -0.23, "greatest": -0.1}, "Pt": 0.03}}, "ground_state": {"method": "r²SCAN", "program": "dft", "energy_above_hull_meV_per_atom": 0, "magnetic_order": "none"}, "run_times": {"this_property": ["The learned potential PET-OMat, first guess at the structure, which DFT may not use (12 atoms): 7 s on 4 vCPUs (AMD EPYC).", "The learned potential PET-OMat, screening and relaxations of candidate slabs, 3 runs (at most 112 atoms): from 24 s (1 face) to 5.3 min (17 faces) on 16 vCPUs (AMD EPYC), summing to 6.2 min.", "r²SCAN relaxation in a fixed cell, 3 runs (cell with vacuum, 5 steps): from 50 s (48 atoms, 20 k-points) to 75 s (24 atoms, 36 k-points) on 16 vCPUs, summing to 3.3 min.", "r²SCAN single point, 6 runs: from 27 s (24 atoms, 64 k-points, cell with vacuum) to 59 s (48 atoms, 35 k-points, cell with vacuum) on 16 vCPUs (AMD EPYC), summing to 3.9 min.", "Together these used 3.6 vCPU-hours.", "These runs were for 3 cuts of its faces together."]}}